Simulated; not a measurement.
{"formula": "Zr2Ru3Sb2", "space_group": "R3m", "property": "lattice thermal conductivity", "of": {"temperature_K": 600}, "method": {"name": "the phonons' Boltzmann equation with three-phonon, four-phonon and isotope scattering, and wave-like tunnelling between branches, on forces from r²SCAN", "program": "The DFT code, phono3py 4.13 and FourPhonon 1.3, with our own scripts for the force constants", "known_error": "In our test of r²SCAN near 300 K on 44 crystals that are bonded in three dimensions, it lay typically 13% above single crystals' measured values and 50% above polycrystals', and one in ten was off by a factor of 2."}, "notes": ["The crystal is taken as perfectly ordered, and any mixing of its elements on one kind of site, as in a solid solution, would usually lower the conductivity, and greatly if their masses differ widely.", "The conductivity is a mean over directions, for the perfect lattice as it is at 0 K, whether or not that survives to this temperature.", "The force constants were fitted to the forces in 178 randomly displaced supercells, with Born charges found by perturbation theory with r²SCAN.", "The strongest bonds set the cubic forces' share, which says little of a loosely held atom.", "The carriers' medians are weighted by the heat that each mode carries, and that of the free path needn't be the product of the other two. These medians follow whichever modes still carry the heat, so more scattering can raise them.", "Branches are counted from the lowest at each wavevector.", "The phonons' mesh has 1,521 wavevectors, and a listed mode's share of the heat is that of all its equivalent wavevectors together. The modes nearest Γ also stand for the longer waves that the mesh misses, so their shares, and those of the lowest frequencies, depend on the mesh.", "Tunnelling between branches is in the conductivity, and is left out of the shares of the heat and of the medians.", "An element's sites are numbered in the order in which the structure lists them.", "Wavevectors q are in the reciprocal axes of the conventional cell.", "The values leave out spin–orbit coupling."], "caution": "The crystal's structure or ground state is in some doubt; see the notes after the results.", "structure": {"cell": {"a": 4.504, "c": 21.958}, "sites": [["Zr", "3a", 0, 0, 0], ["Zr", "3a", 0, 0, 0.4922], ["Ru", "3a", 0, 0, 0.1245], ["Ru", "3a", 0, 0, 0.6185], ["Ru", "3a", 0, 0, 0.8729], ["Sb", "3a", 0, 0, 0.2511], ["Sb", "3a", 0, 0, 0.7433]], "relaxed_in": "r²SCAN", "starting_structure": "a calculated one from the Open Quantum Materials Database"}, "values": {"conductivity_W_per_m_K": 5.6, "conductivity_by_axis_W_per_m_K": {"a": 5.9, "b": 5.9, "c": 5.1}, "isotopically_pure_conductivity_W_per_m_K": 5.8, "conductivity_in_100_nm_grains_W_per_m_K": 4.4, "conductivity_by_axis_within_one_100_nm_grain_W_per_m_K": {"a": 4.6, "b": 4.6, "c": 3.9}, "frequency_below_which_heat_is_carried_in_100_nm_grains_cm-1": {"50%": 98, "90%": 178}, "percent_of_heat_by_the_lowest_three_branches_in_100_nm_grains": 57, "lattice_thermal_diffusivity_mm2_per_s": 2.5, "isochoric_heat_capacity_MJ_per_m3_K": 2.22, "heat_carriers": {"median_free_path_nm": 16, "median_speed_km_per_s": 2.7, "median_lifetime_ps": 6.0, "percent_of_heat_capacity_that_carries_half_the_heat": 2.7}, "frequency_below_which_heat_is_carried_cm-1": {"50%": 89, "90%": 173}, "percent_of_heat_by_frequency_cm-1": {"0 to 20": 3, "20 to 40": 14, "40 to 60": 11, "60 to 80": 15, "80 to 100": 15, "100 to 120": 13, "120 to 140": 10, "140 to 160": 5, "160 to 180": 6, "180 to 200": 4, "over 200": 3}, "percent_of_heat_by_branch": {"1": 17, "2": 22, "3": 24, "4": 6, "5": 9, "6": 4, "7 to 21": 18}, "modes_that_carry_the_most_heat": [{"branch": 3, "at": "q = (1/13, 0, 0)", "equivalent_wavevectors": 6, "frequency_cm-1": 37, "speed_km_per_s": 5.6, "lifetime_ps": 24, "percent_of_heat": 3.4}, {"branch": 3, "at": "q = (1/13, 0, 1/3)", "equivalent_wavevectors": 6, "frequency_cm-1": 47, "speed_km_per_s": 5.5, "lifetime_ps": 19, "percent_of_heat": 2.1}, {"branch": 2, "at": "q = (1/13, 0, 0)", "equivalent_wavevectors": 6, "frequency_cm-1": 21, "speed_km_per_s": 3.1, "lifetime_ps": 40, "percent_of_heat": 1.8}, {"branch": 3, "at": "q = (0, 1/13, 1/3)", "equivalent_wavevectors": 6, "frequency_cm-1": 46, "speed_km_per_s": 5.4, "lifetime_ps": 16, "percent_of_heat": 1.6}, {"branch": 1, "at": "q = (1/13, 0, 0)", "equivalent_wavevectors": 6, "frequency_cm-1": 20, "speed_km_per_s": 3.0, "lifetime_ps": 39, "percent_of_heat": 1.6}, {"branch": 3, "at": "q = (1/13, 1/13, 1/3)", "equivalent_wavevectors": 12, "frequency_cm-1": 69, "speed_km_per_s": 5.2, "lifetime_ps": 9.2, "percent_of_heat": 1.5}, {"branch": 3, "at": "q = (0, 0, 1/3)", "equivalent_wavevectors": 2, "frequency_cm-1": 28, "speed_km_per_s": 5.5, "lifetime_ps": 37, "percent_of_heat": 1.3}, {"branch": 2, "at": "q = (0, 1/13, 1/3)", "equivalent_wavevectors": 6, "frequency_cm-1": 26, "speed_km_per_s": 3.1, "lifetime_ps": 30, "percent_of_heat": 1.1}], "heat_capacity_weighted_anharmonic_linewidth_percent_of_frequency": 0.86, "cubic_forces_at_classical_thermal_displacements_percent_of_harmonic": 18, "four_phonon_percent_of_heat_carrying_phonons_scattering": 10, "tunnelling_percent_of_conductivity": 3}, "ground_state": {"method": "r²SCAN", "program": "dft", "energy_above_hull_meV_per_atom": 0, "magnetic_order": "none"}, "notes_on_the_results": {"notes": ["The conductivity would be 13% higher without four-phonon scattering, and 1% lower in the relaxation-time approximation.", "Our own correction for the longest sound waves, which phono3py's mesh samples poorly, gives 7% of the conductivity.", "The grains' walls are taken to scatter every phonon. The conductivity in grains includes 0.18 W/(m K) of tunnelling, which was calculated again with the walls' scattering added to the modes' widths. The values by axis within one grain include tunnelling.", "Tunnelling isn't calculated again for the mean values without four-phonon scattering and with one isotope of each element, but is held at 0.18 W/(m K).", "By the fitted force constants, the lowest optical mode at Γ is 121 cm⁻¹, moving the atoms mostly perpendicular to c, with 45% of its kinetic energy on Sb (24% on Sb1 and 22% on Sb2), 42% on Ru (24% on Ru2 and 18% on Ru1) and 13% on Zr; and the lowest mode of the waves that double the cell, at q = (0, 0, 3/2), is 60 cm⁻¹, moving the atoms mostly perpendicular to c, with 54% of its kinetic energy on Ru (23% on Ru3 and 17% on Ru2), 27% on Sb (23% on Sb1) and 19% on Zr (16% on Zr2). A mode can be low because its atoms are heavy, so these shares needn't show which atom is held most loosely.", "A separate calculation of its harmonic spectrum, by frozen waves, found no imaginary mode at its own wavevectors.", "The remaining notes are on the crystal's structure and ground state.", "Without spin–orbit coupling, a narrow gap in r²SCAN of a compound of Sb, Te, Hg or Tl can be too wide as well as too narrow."]}, "run_times": {"this_property": ["Drawing of randomly displaced supercells: 2 s on 4 vCPUs (AMD EPYC).", "r²SCAN single point, 156 runs: from 16 s (21 atoms, 16 k-points) to 41 s (35 atoms, 12 k-points) on 4 vCPUs (AMD EPYC), summing to 74 min.", "r²SCAN single point, 26 runs: from 10 s (28 atoms, 24 k-points) to 20 s (35 atoms, 18 k-points) on 16 vCPUs (AMD EPYC), summing to 6.2 min.", "r²SCAN DFPT permittivity and Born charges with their ground state (7 atoms, 196 k-points, further k-points of its own for the field's response): 26 s on 16 vCPUs (AMD EPYC).", "phono3py and FourPhonon, phonon Boltzmann transport with three-phonon scattering and randomly sampled four-phonon processes, after a fit of force constants to given forces (7 atoms, 1,521 three-phonon q-points): 4.0 min on 16 vCPUs (Intel Xeon).", "Together these used 7.8 vCPU-hours."]}}